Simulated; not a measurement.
{"formula": "Cu2ZnSiTe2Se2", "space_group": "Fmm2", "property": "Bader charges", "method": {"name": "r²SCAN, with Bader's analysis of the density", "program": "our DFT code", "known_error": "In our tests on over 100 crystals, our DFT code's and VASP's mean charges of an element differed by 0.01 e in the median, and by about 0.3 e at most, in perchlorates, where our DFT code's match a calculation with all the electrons."}, "notes": ["A Bader charge is not an oxidation state: in a salt it's usually smaller, and in an alloy it also counts how the atoms share the space.", "Our own script averages the atoms' charges, and gives any maximum of the density on a bond between two like atoms of a non-metal or metalloid to those atoms.", "The values leave out spin–orbit coupling.", "The remaining notes are on the crystal's structure and ground state.", "The ground state's two gaps alone don't show whether spin–orbit coupling has inverted the bands.", "r²SCAN puts Cu's and Ag's filled d levels too high, so such a compound's gap is typically 0.6 to 1.1 eV too narrow, and can close."], "structure": {"cell": {"a": 8.094, "b": 8.215, "c": 11.456}, "sites": [["Cu", "8b", 0.25, 0.25, 0], ["Zn", "4a", 0, 0, 0.2297], ["Si", "4a", 0, 0, 0.7298], ["Te", "8c", 0, 0.2421, 0.8653], ["Se", "8d", 0.2351, 0, 0.6103]], "relaxed_in": "r²SCAN", "starting_structure": "a calculated one from the Open Quantum Materials Database"}, "values": {"mean_charges_e": {"Cu": 0.31, "Zn": 0.7, "Si": 1.38, "Te": -0.46, "Se": -0.89}, "mean_basin_volumes_Å3": {"Cu": 15.9, "Zn": 16.2, "Si": 13.5, "Te": 34.9, "Se": 29.6}}, "ground_state": {"method": "r²SCAN", "program": "our DFT code", "energy_above_hull_meV_per_atom": 48, "magnetic_order": "none"}, "run_times": {"this_property": ["Our DFT code, r²SCAN single point with Bader charges (8 atoms, 200 k-points): 21 s on 4 vCPUs (AMD EPYC)."]}}